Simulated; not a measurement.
{"formula": "La3ZnO6", "space_group": "Cmc2_1", "property": "lattice thermal conductivity", "of": {"temperature_K": 300}, "method": {"name": "harmonic phonons by finite displacements in r²SCAN", "program": "Our DFT code for the forces and phonopy 4.13 for the interpolation, with our own scripts for the force constants and sums", "known_error": "In our tests of r²SCAN, 11 of 136 crystals with a measured structure had an imaginary mode, and in 7 crystals whose lowest mode was at 20i to 73i cm⁻¹, VASP's lay within 9 cm⁻¹ of it."}, "notes": ["The electrons are smeared by 0.15 eV, which weakens any anomaly that comes from the Fermi surface.", "The k-points can move a metal's low modes far: in our tests a denser mesh raised one by half in one metal, and made a large imaginary one real in another.", "The spectrum is that of this magnetic state, and weak moments that the real metal lacks could hide an instability.", "Wavevectors q are in the reciprocal axes of the conventional cell.", "The remaining notes are on the crystal's structure and ground state.", "r²SCAN can give a metal moments that are too large, or that the real one lacks, and can choose the wrong order."], "caution": "The crystal's structure or ground state is in some doubt; see the notes after the results.", "structure": {"cell": {"a": 9.515, "b": 11.753, "c": 5.7}, "sites": [["La", "4a", 0, 0.106, 0], ["La", "8b", 0.1978, 0.389, 0.0403], ["Zn", "4a", 0, 0.3054, 0.5737], ["O", "4a", 0, 0.2892, 0.2422], ["O", "4a", 0, 0.4629, 0.7069], ["O", "8b", 0.1551, 0.2393, 0.7533], ["O", "8b", 0.1574, 0.0118, 0.2729]], "relaxed_in": "r²SCAN", "starting_structure": "a calculated one from the Alexandria database"}, "values": {"conductivity_W_per_m_K": null}, "ground_state": {"method": "r²SCAN", "program": "our DFT code", "energy_above_hull_meV_per_atom": 89, "magnetic_order": "ferromagnetic"}, "notes_on_the_results": {"notes": ["No conductivity was calculated, since the Boltzmann equation needs every phonon to be real.", "There are imaginary modes at 1 of the 6 wavevectors that were calculated. The lowest calculated mode is 22i cm⁻¹ at q = (1/2, 1/2, 1/2). It has 61% of its kinetic energy on O and 35% on La. O moves furthest. So in r²SCAN the crystal would distort at 0 K, but that functional can invent such a mode in a magnetic metal. In our test it gave a stable ferromagnet (hcp Co) a mode of about 250i cm⁻¹ in two codes, where PBEsol has a real one at 266 cm⁻¹. The interpolation between the waves goes down to 37i cm⁻¹, which may be its own error.", "The remaining notes are on the crystal's structure and ground state.", "The crystal's carriers and moments are those of holes in its anions' p bands. A functional without exact exchange spreads such holes too far, and so can a hybrid on the same symmetric structure. A real crystal would probably trap them, on single anions or in bonds between two, and not be a magnetic metal."]}, "run_times": {"this_property": ["Our DFT code, r²SCAN single point, 84 runs (spin-polarised): from 35 s (20 atoms, 128 k-points) to 2.1 min (40 atoms, 64 k-points) on 16 vCPUs, summing to 2.0 h.", "Our DFT code, r²SCAN single point, 127 runs (spin-polarised): from 34 s (20 atoms, 128 k-points) to 5.8 min (40 atoms, 192 k-points) on 16 vCPUs, summing to 6.1 h.", "phonopy, phonon spectrum and thermal properties from given force constants (20 atoms): 2 s on 4 vCPUs (AMD EPYC).", "phonopy, phonon density of states from given force constants (20 atoms): 2 s on 4 vCPUs (AMD EPYC).", "Together these used 129 vCPU-hours."]}}